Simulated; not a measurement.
{"series": "A molecule breaks one of a surface atom's bonds (the etchant: H₂O; the proton's relay: none; the atom's end groups: (NH₂); the atom's bonds to the solid: 3; the kind of bond: one to the solid)", "what_changes": "the surface and its site, and where an atom has unlike bonds the one that breaks", "about": "These values are gathered from the members' own records, and the series may have further members that aren't given here. A pair of members is compared in the methods that have both. The methods disagree on it if two put it in opposite orders, each by more than any stated margin, and it's otherwise too close to tell if one is within that margin. Signs are counted likewise. A percentage is null where the mean size is within the margin. Agreement between methods doesn't show that they're right.", "quantities": [{"quantity": "the barrier from the lowest earlier minimum on the surface to the saddle, in eV", "methods_and_checks": ["Plane-wave PAW DFT on slabs in the DFT code, with no zero-point terms. A learned potential proposed the structures, r²SCAN+rVV10 converged them, and any other method is a single point on those. Where 17 saddles from the same search were set against experiments, mostly for small molecules on silicon and metals, r²SCAN+rVV10's energy from the gas was off by 0.38 eV on average (70% of their mean size), and too low in 16. Against seven measured activation energies of eliminations from silanes, halodisilanes and germanes in the gas, r²SCAN+rVV10 with zero-point terms was off by 0.18 eV on average (8%), and missed our mark on the changes between like reactions (0.28 eV off, or about 100% of their mean size). On those molecules ωB97M-V (7%) and CCSD(T) (5%) met our marks. The highest step of one atom's removal didn't predict the measured activation energies of eight whole etches of Si and SiO₂, and missed our mark. Three of those, all by halogens or their atoms, had a stage for which no path to a stable product was found, and the other five were off by 0.8 eV on average (about 80%). RPBE has no dispersion term, so can put a state that dispersion binds, as it does a large adsorbed molecule, far too high. The methods' agreement is therefore also counted without it. A value “on a cluster” is a hybrid's on the slab, corrected to the named method on a cluster that is cut from it, and so isn't independent of that hybrid's."], "members": [{"member": "β-Si₃N₄(0001) with 6.0 NH₂ and 6.0 NH per nm²; site 1; (*N)₂(*NH)Si(NH₂); bond to *N (a back bond)", "note": "Its own record lists a doubt. Its saddle is very loose, or another motion's.", "r²SCAN+rVV10": 2.29, "CCSD(T) on a cluster": 2.46, "HSE06-D3(BJ)": 2.35, "rev-vdW-DF2": 2.16, "RPBE": 2.34, "ωB97M-V": 2.41}, {"member": "β-Si₃N₄(0001) with 6.0 NH₂ and 6.0 NH per nm²; site 1; (*N)₂(*NH)Si(NH₂); bond to *NH (a back bond)", "note": "Its own record lists a doubt. The bond may stay as a dative one, so this is an addition across it.", "r²SCAN+rVV10": 2.02, "CCSD(T) on a cluster": 2.19, "HSE06-D3(BJ)": 2.07, "rev-vdW-DF2": 1.96, "RPBE": 2.29, "ωB97M-V": 2.13}], "agreement": {"margin": 0.03, "all methods but CCSD(T) on a cluster and RPBE": {"on_each_member's_sign": {"agree": 2, "disagree": 0}, "on_each_pair's_order": {"agree": 1, "disagree": 0}}, "all methods": {"on_each_member's_sign": {"agree": 2, "disagree": 0}, "on_each_pair's_order": {"agree": 1, "disagree": 0}}, "HSE06-D3(BJ) against r²SCAN+rVV10": {"on_each_member's_sign": {"agree": 2, "disagree": 0}, "on_each_pair's_order": {"agree": 1, "disagree": 0}, "mean_difference": 0.055, "mean_absolute_difference_as_percent_of_the_mean_size": 2.6, "mean_absolute_difference_in_changes_between_members_as_percent_of_their_mean_size": 3.7}, "rev-vdW-DF2 against r²SCAN+rVV10": {"on_each_member's_sign": {"agree": 2, "disagree": 0}, "on_each_pair's_order": {"agree": 1, "disagree": 0}, "mean_difference": -0.095, "mean_absolute_difference_as_percent_of_the_mean_size": 4.4, "mean_absolute_difference_in_changes_between_members_as_percent_of_their_mean_size": 25.9}, "ωB97M-V against r²SCAN+rVV10": {"on_each_member's_sign": {"agree": 2, "disagree": 0}, "on_each_pair's_order": {"agree": 1, "disagree": 0}, "mean_difference": 0.115, "mean_absolute_difference_as_percent_of_the_mean_size": 5.3, "mean_absolute_difference_in_changes_between_members_as_percent_of_their_mean_size": 3.7}, "CCSD(T) on a cluster against r²SCAN+rVV10": {"on_each_member's_sign": {"agree": 2, "disagree": 0}, "on_each_pair's_order": {"agree": 1, "disagree": 0}, "mean_difference": 0.17, "mean_absolute_difference_as_percent_of_the_mean_size": 7.9, "mean_absolute_difference_in_changes_between_members_as_percent_of_their_mean_size": 0.0}, "RPBE against r²SCAN+rVV10": {"on_each_member's_sign": {"agree": 2, "disagree": 0}, "on_each_pair's_order": {"agree": 1, "disagree": 0}, "mean_difference": 0.16, "mean_absolute_difference_as_percent_of_the_mean_size": 7.4, "mean_absolute_difference_in_changes_between_members_as_percent_of_their_mean_size": 81.5}}}, {"quantity": "the largest rise on the whole way from the reactants to the products, any desorption included, in eV", "methods_and_checks": ["Plane-wave PAW DFT on slabs in the DFT code, with no zero-point terms. A learned potential proposed the structures, r²SCAN+rVV10 converged them, and any other method is a single point on those. Where 17 saddles from the same search were set against experiments, mostly for small molecules on silicon and metals, r²SCAN+rVV10's energy from the gas was off by 0.38 eV on average (70% of their mean size), and too low in 16. Against seven measured activation energies of eliminations from silanes, halodisilanes and germanes in the gas, r²SCAN+rVV10 with zero-point terms was off by 0.18 eV on average (8%), and missed our mark on the changes between like reactions (0.28 eV off, or about 100% of their mean size). On those molecules ωB97M-V (7%) and CCSD(T) (5%) met our marks. The highest step of one atom's removal didn't predict the measured activation energies of eight whole etches of Si and SiO₂, and missed our mark. Three of those, all by halogens or their atoms, had a stage for which no path to a stable product was found, and the other five were off by 0.8 eV on average (about 80%). RPBE has no dispersion term, so can put a state that dispersion binds, as it does a large adsorbed molecule, far too high. The methods' agreement is therefore also counted without it. A value “on a cluster” is a hybrid's on the slab, corrected to the named method on a cluster that is cut from it, and so isn't independent of that hybrid's."], "members": [{"member": "β-Si₃N₄(0001) with 6.0 NH₂ and 6.0 NH per nm²; site 1; (*N)₂(*NH)Si(NH₂); bond to *N (a back bond)", "note": "Its own record lists a doubt. Its saddle is very loose, or another motion's.", "r²SCAN+rVV10": 2.29, "CCSD(T) on a cluster": 2.46, "HSE06-D3(BJ)": 2.35, "rev-vdW-DF2": 2.16, "RPBE": 2.34, "ωB97M-V": 2.41}, {"member": "β-Si₃N₄(0001) with 6.0 NH₂ and 6.0 NH per nm²; site 1; (*N)₂(*NH)Si(NH₂); bond to *NH (a back bond)", "note": "Its own record lists a doubt. The bond may stay as a dative one, so this is an addition across it.", "r²SCAN+rVV10": 2.02, "CCSD(T) on a cluster": 2.19, "HSE06-D3(BJ)": 2.07, "rev-vdW-DF2": 1.96, "RPBE": 2.29, "ωB97M-V": 2.13}], "agreement": {"margin": 0.03, "all methods but CCSD(T) on a cluster and RPBE": {"on_each_member's_sign": {"agree": 2, "disagree": 0}, "on_each_pair's_order": {"agree": 1, "disagree": 0}}, "all methods": {"on_each_member's_sign": {"agree": 2, "disagree": 0}, "on_each_pair's_order": {"agree": 1, "disagree": 0}}, "HSE06-D3(BJ) against r²SCAN+rVV10": {"on_each_member's_sign": {"agree": 2, "disagree": 0}, "on_each_pair's_order": {"agree": 1, "disagree": 0}, "mean_difference": 0.055, "mean_absolute_difference_as_percent_of_the_mean_size": 2.6, "mean_absolute_difference_in_changes_between_members_as_percent_of_their_mean_size": 3.7}, "rev-vdW-DF2 against r²SCAN+rVV10": {"on_each_member's_sign": {"agree": 2, "disagree": 0}, "on_each_pair's_order": {"agree": 1, "disagree": 0}, "mean_difference": -0.095, "mean_absolute_difference_as_percent_of_the_mean_size": 4.4, "mean_absolute_difference_in_changes_between_members_as_percent_of_their_mean_size": 25.9}, "ωB97M-V against r²SCAN+rVV10": {"on_each_member's_sign": {"agree": 2, "disagree": 0}, "on_each_pair's_order": {"agree": 1, "disagree": 0}, "mean_difference": 0.115, "mean_absolute_difference_as_percent_of_the_mean_size": 5.3, "mean_absolute_difference_in_changes_between_members_as_percent_of_their_mean_size": 3.7}, "CCSD(T) on a cluster against r²SCAN+rVV10": {"on_each_member's_sign": {"agree": 2, "disagree": 0}, "on_each_pair's_order": {"agree": 1, "disagree": 0}, "mean_difference": 0.17, "mean_absolute_difference_as_percent_of_the_mean_size": 7.9, "mean_absolute_difference_in_changes_between_members_as_percent_of_their_mean_size": 0.0}, "RPBE against r²SCAN+rVV10": {"on_each_member's_sign": {"agree": 2, "disagree": 0}, "on_each_pair's_order": {"agree": 1, "disagree": 0}, "mean_difference": 0.16, "mean_absolute_difference_as_percent_of_the_mean_size": 7.4, "mean_absolute_difference_in_changes_between_members_as_percent_of_their_mean_size": 81.5}}}, {"quantity": "the saddle's energy from the gas, in eV", "methods_and_checks": ["Plane-wave PAW DFT on slabs in the DFT code, with no zero-point terms. A learned potential proposed the structures, r²SCAN+rVV10 converged them, and any other method is a single point on those. Where 17 saddles from the same search were set against experiments, mostly for small molecules on silicon and metals, r²SCAN+rVV10's energy from the gas was off by 0.38 eV on average (70% of their mean size), and too low in 16. Against seven measured activation energies of eliminations from silanes, halodisilanes and germanes in the gas, r²SCAN+rVV10 with zero-point terms was off by 0.18 eV on average (8%), and missed our mark on the changes between like reactions (0.28 eV off, or about 100% of their mean size). On those molecules ωB97M-V (7%) and CCSD(T) (5%) met our marks. The highest step of one atom's removal didn't predict the measured activation energies of eight whole etches of Si and SiO₂, and missed our mark. Three of those, all by halogens or their atoms, had a stage for which no path to a stable product was found, and the other five were off by 0.8 eV on average (about 80%). RPBE has no dispersion term, so can put a state that dispersion binds, as it does a large adsorbed molecule, far too high. The methods' agreement is therefore also counted without it. A value “on a cluster” is a hybrid's on the slab, corrected to the named method on a cluster that is cut from it, and so isn't independent of that hybrid's."], "members": [{"member": "β-Si₃N₄(0001) with 6.0 NH₂ and 6.0 NH per nm²; site 1; (*N)₂(*NH)Si(NH₂); bond to *N (a back bond)", "note": "Its own record lists a doubt. Its saddle is very loose, or another motion's.", "r²SCAN+rVV10": 1.72, "CCSD(T) on a cluster": 1.96, "HSE06-D3(BJ)": 1.85, "rev-vdW-DF2": 1.69, "RPBE": 2.25, "ωB97M-V": 1.91}, {"member": "β-Si₃N₄(0001) with 6.0 NH₂ and 6.0 NH per nm²; site 1; (*N)₂(*NH)Si(NH₂); bond to *NH (a back bond)", "note": "Its own record lists a doubt. The bond may stay as a dative one, so this is an addition across it.", "r²SCAN+rVV10": 1.45, "CCSD(T) on a cluster": 1.69, "HSE06-D3(BJ)": 1.57, "rev-vdW-DF2": 1.49, "RPBE": 2.2, "ωB97M-V": 1.63}], "agreement": {"margin": 0.03, "all methods but CCSD(T) on a cluster and RPBE": {"on_each_member's_sign": {"agree": 2, "disagree": 0}, "on_each_pair's_order": {"agree": 1, "disagree": 0}}, "all methods": {"on_each_member's_sign": {"agree": 2, "disagree": 0}, "on_each_pair's_order": {"agree": 1, "disagree": 0}}, "HSE06-D3(BJ) against r²SCAN+rVV10": {"on_each_member's_sign": {"agree": 2, "disagree": 0}, "on_each_pair's_order": {"agree": 1, "disagree": 0}, "mean_difference": 0.125, "mean_absolute_difference_as_percent_of_the_mean_size": 7.9, "mean_absolute_difference_in_changes_between_members_as_percent_of_their_mean_size": 3.7}, "rev-vdW-DF2 against r²SCAN+rVV10": {"on_each_member's_sign": {"agree": 2, "disagree": 0}, "on_each_pair's_order": {"agree": 1, "disagree": 0}, "mean_difference": 0.005, "mean_absolute_difference_as_percent_of_the_mean_size": 2.2, "mean_absolute_difference_in_changes_between_members_as_percent_of_their_mean_size": 25.9}, "ωB97M-V against r²SCAN+rVV10": {"on_each_member's_sign": {"agree": 2, "disagree": 0}, "on_each_pair's_order": {"agree": 1, "disagree": 0}, "mean_difference": 0.185, "mean_absolute_difference_as_percent_of_the_mean_size": 11.7, "mean_absolute_difference_in_changes_between_members_as_percent_of_their_mean_size": 3.7}, "CCSD(T) on a cluster against r²SCAN+rVV10": {"on_each_member's_sign": {"agree": 2, "disagree": 0}, "on_each_pair's_order": {"agree": 1, "disagree": 0}, "mean_difference": 0.24, "mean_absolute_difference_as_percent_of_the_mean_size": 15.1, "mean_absolute_difference_in_changes_between_members_as_percent_of_their_mean_size": 0.0}, "RPBE against r²SCAN+rVV10": {"on_each_member's_sign": {"agree": 2, "disagree": 0}, "on_each_pair's_order": {"agree": 1, "disagree": 0}, "mean_difference": 0.64, "mean_absolute_difference_as_percent_of_the_mean_size": 40.4, "mean_absolute_difference_in_changes_between_members_as_percent_of_their_mean_size": 81.5}}}, {"quantity": "the adsorption energy, in eV", "methods_and_checks": ["Plane-wave PAW DFT on slabs in the DFT code, with no zero-point terms. A learned potential proposed the structures, r²SCAN+rVV10 converged them, and any other method is a single point on those. Where 17 saddles from the same search were set against experiments, mostly for small molecules on silicon and metals, r²SCAN+rVV10's energy from the gas was off by 0.38 eV on average (70% of their mean size), and too low in 16. Against seven measured activation energies of eliminations from silanes, halodisilanes and germanes in the gas, r²SCAN+rVV10 with zero-point terms was off by 0.18 eV on average (8%), and missed our mark on the changes between like reactions (0.28 eV off, or about 100% of their mean size). On those molecules ωB97M-V (7%) and CCSD(T) (5%) met our marks. The highest step of one atom's removal didn't predict the measured activation energies of eight whole etches of Si and SiO₂, and missed our mark. Three of those, all by halogens or their atoms, had a stage for which no path to a stable product was found, and the other five were off by 0.8 eV on average (about 80%). RPBE has no dispersion term, so can put a state that dispersion binds, as it does a large adsorbed molecule, far too high. The methods' agreement is therefore also counted without it. A value “on a cluster” is a hybrid's on the slab, corrected to the named method on a cluster that is cut from it, and so isn't independent of that hybrid's."], "members": [{"member": "β-Si₃N₄(0001) with 6.0 NH₂ and 6.0 NH per nm²; site 1; (*N)₂(*NH)Si(NH₂); bond to *N (a back bond)", "note": "Its own record lists a doubt.", "r²SCAN+rVV10": -0.57, "CCSD(T) on a cluster": -0.5, "HSE06-D3(BJ)": -0.5, "rev-vdW-DF2": -0.47, "RPBE": -0.08, "ωB97M-V": -0.5}, {"member": "β-Si₃N₄(0001) with 6.0 NH₂ and 6.0 NH per nm²; site 1; (*N)₂(*NH)Si(NH₂); bond to *NH (a back bond)", "note": "Its own record lists a doubt. The bond may stay as a dative one, so this is an addition across it.", "r²SCAN+rVV10": -0.57, "CCSD(T) on a cluster": -0.5, "HSE06-D3(BJ)": -0.5, "rev-vdW-DF2": -0.47, "RPBE": -0.09, "ωB97M-V": -0.5}], "agreement": {"margin": 0.03, "all methods but CCSD(T) on a cluster and RPBE": {"on_each_member's_sign": {"agree": 2, "disagree": 0}, "on_each_pair's_order": {"agree": 0, "disagree": 0, "too_close_to_tell": 1}}, "all methods": {"on_each_member's_sign": {"agree": 2, "disagree": 0}, "on_each_pair's_order": {"agree": 0, "disagree": 0, "too_close_to_tell": 1}}, "HSE06-D3(BJ) against r²SCAN+rVV10": {"on_each_member's_sign": {"agree": 2, "disagree": 0}, "on_each_pair's_order": {"agree": 0, "disagree": 0, "too_close_to_tell": 1}, "mean_difference": 0.07, "mean_absolute_difference_as_percent_of_the_mean_size": 12.3, "mean_absolute_difference_in_changes_between_members_as_percent_of_their_mean_size": null}, "rev-vdW-DF2 against r²SCAN+rVV10": {"on_each_member's_sign": {"agree": 2, "disagree": 0}, "on_each_pair's_order": {"agree": 0, "disagree": 0, "too_close_to_tell": 1}, "mean_difference": 0.1, "mean_absolute_difference_as_percent_of_the_mean_size": 17.5, "mean_absolute_difference_in_changes_between_members_as_percent_of_their_mean_size": null}, "ωB97M-V against r²SCAN+rVV10": {"on_each_member's_sign": {"agree": 2, "disagree": 0}, "on_each_pair's_order": {"agree": 0, "disagree": 0, "too_close_to_tell": 1}, "mean_difference": 0.07, "mean_absolute_difference_as_percent_of_the_mean_size": 12.3, "mean_absolute_difference_in_changes_between_members_as_percent_of_their_mean_size": null}, "CCSD(T) on a cluster against r²SCAN+rVV10": {"on_each_member's_sign": {"agree": 2, "disagree": 0}, "on_each_pair's_order": {"agree": 0, "disagree": 0, "too_close_to_tell": 1}, "mean_difference": 0.07, "mean_absolute_difference_as_percent_of_the_mean_size": 12.3, "mean_absolute_difference_in_changes_between_members_as_percent_of_their_mean_size": null}, "RPBE against r²SCAN+rVV10": {"on_each_member's_sign": {"agree": 2, "disagree": 0}, "on_each_pair's_order": {"agree": 0, "disagree": 0, "too_close_to_tell": 1}, "mean_difference": 0.485, "mean_absolute_difference_as_percent_of_the_mean_size": 85.1, "mean_absolute_difference_in_changes_between_members_as_percent_of_their_mean_size": null}}}, {"quantity": "the reaction energy, in eV", "methods_and_checks": ["Plane-wave PAW DFT on slabs in the DFT code, with no zero-point terms. A learned potential proposed the structures, r²SCAN+rVV10 converged them, and any other method is a single point on those. Where 17 saddles from the same search were set against experiments, mostly for small molecules on silicon and metals, r²SCAN+rVV10's energy from the gas was off by 0.38 eV on average (70% of their mean size), and too low in 16. Against seven measured activation energies of eliminations from silanes, halodisilanes and germanes in the gas, r²SCAN+rVV10 with zero-point terms was off by 0.18 eV on average (8%), and missed our mark on the changes between like reactions (0.28 eV off, or about 100% of their mean size). On those molecules ωB97M-V (7%) and CCSD(T) (5%) met our marks. The highest step of one atom's removal didn't predict the measured activation energies of eight whole etches of Si and SiO₂, and missed our mark. Three of those, all by halogens or their atoms, had a stage for which no path to a stable product was found, and the other five were off by 0.8 eV on average (about 80%). RPBE has no dispersion term, so can put a state that dispersion binds, as it does a large adsorbed molecule, far too high. The methods' agreement is therefore also counted without it. A value “on a cluster” is a hybrid's on the slab, corrected to the named method on a cluster that is cut from it, and so isn't independent of that hybrid's."], "members": [{"member": "β-Si₃N₄(0001) with 6.0 NH₂ and 6.0 NH per nm²; site 1; (*N)₂(*NH)Si(NH₂); bond to *N (a back bond)", "note": "Its own record lists a doubt. It's to the lowest product found, which is at another bond or site than the path. The path's own is +0.90 eV in r²SCAN+rVV10.", "r²SCAN+rVV10": -0.06, "CCSD(T) on a cluster": 0.09, "HSE06-D3(BJ)": 0.12, "rev-vdW-DF2": 0.04, "RPBE": 0.41, "ωB97M-V": 0.05}, {"member": "β-Si₃N₄(0001) with 6.0 NH₂ and 6.0 NH per nm²; site 1; (*N)₂(*NH)Si(NH₂); bond to *NH (a back bond)", "note": "Its own record lists a doubt. The bond may stay as a dative one, so this is an addition across it.", "r²SCAN+rVV10": 0.9, "CCSD(T) on a cluster": 1.07, "HSE06-D3(BJ)": 1.0, "rev-vdW-DF2": 0.96, "RPBE": 1.69, "ωB97M-V": 1.05}], "agreement": {"margin": 0.03, "all methods but CCSD(T) on a cluster and RPBE": {"on_each_member's_sign": {"agree": 1, "disagree": 1}, "on_each_pair's_order": {"agree": 1, "disagree": 0}}, "all methods": {"on_each_member's_sign": {"agree": 1, "disagree": 1}, "on_each_pair's_order": {"agree": 1, "disagree": 0}}, "HSE06-D3(BJ) against r²SCAN+rVV10": {"on_each_member's_sign": {"agree": 1, "disagree": 1}, "on_each_pair's_order": {"agree": 1, "disagree": 0}, "mean_difference": 0.14, "mean_absolute_difference_as_percent_of_the_mean_size": 29.2, "mean_absolute_difference_in_changes_between_members_as_percent_of_their_mean_size": 8.3}, "rev-vdW-DF2 against r²SCAN+rVV10": {"on_each_member's_sign": {"agree": 1, "disagree": 1}, "on_each_pair's_order": {"agree": 1, "disagree": 0}, "mean_difference": 0.08, "mean_absolute_difference_as_percent_of_the_mean_size": 16.7, "mean_absolute_difference_in_changes_between_members_as_percent_of_their_mean_size": 4.2}, "ωB97M-V against r²SCAN+rVV10": {"on_each_member's_sign": {"agree": 1, "disagree": 1}, "on_each_pair's_order": {"agree": 1, "disagree": 0}, "mean_difference": 0.13, "mean_absolute_difference_as_percent_of_the_mean_size": 27.1, "mean_absolute_difference_in_changes_between_members_as_percent_of_their_mean_size": 4.2}, "CCSD(T) on a cluster against r²SCAN+rVV10": {"on_each_member's_sign": {"agree": 1, "disagree": 1}, "on_each_pair's_order": {"agree": 1, "disagree": 0}, "mean_difference": 0.16, "mean_absolute_difference_as_percent_of_the_mean_size": 33.3, "mean_absolute_difference_in_changes_between_members_as_percent_of_their_mean_size": 2.1}, "RPBE against r²SCAN+rVV10": {"on_each_member's_sign": {"agree": 1, "disagree": 1}, "on_each_pair's_order": {"agree": 1, "disagree": 0}, "mean_difference": 0.63, "mean_absolute_difference_as_percent_of_the_mean_size": 131.2, "mean_absolute_difference_in_changes_between_members_as_percent_of_their_mean_size": 33.3}}}]}